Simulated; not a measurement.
{"formula": "LaNiSn", "space_group": "P-62m", "property": "Bader charges", "method": {"name": "r²SCAN, with Bader's analysis of the density", "program": "our DFT code", "known_error": "In our tests on over 100 crystals, our DFT code's and VASP's mean charges of an element differed by 0.01 e in the median, and by about 0.3 e at most, in perchlorates, where our DFT code's match a calculation with all the electrons."}, "notes": ["Sites are numbered by element in the order of the structure's list, and are given only where an element's atoms differ by 0.05 e or more.", "A Bader charge is not an oxidation state: in a salt it's usually smaller, and in an alloy it also counts how the atoms share the space.", "Our own script averages the atoms' charges, and gives any maximum of the density on a bond between two like atoms of a non-metal or metalloid to those atoms.", "Electrons between the atoms, as in an electride, count as an atom's unless the density has a maximum there.", "The values leave out spin–orbit coupling."], "caution": "The crystal's structure or ground state is in some doubt; see the notes after the results.", "values": {"mean_charges_e": {"La": 1.31, "Ni": -0.81, "Sn": -0.5}, "charges_of_unlike_sites_e": {"Ni1": -0.62, "Ni2": -0.91}, "mean_basin_volumes_Å3": {"La": 22.2, "Ni": 18.6, "Sn": 25.6}}, "structure": {"cell": {"a": 7.484, "c": 4.108}, "sites": [["La", "3f", 0.4168, 0, 0], ["Ni", "1a", 0, 0, 0], ["Ni", "2d", "1/3", "2/3", 0.5], ["Sn", "3g", 0.7559, 0, 0.5]], "relaxed_in": "r²SCAN", "starting_structure": "a calculated one from the Open Quantum Materials Database"}, "ground_state": {"method": "r²SCAN", "program": "our DFT code", "energy_above_hull_meV_per_atom": 14, "magnetic_order": "none"}, "notes_on_the_results": {"notes": ["The remaining notes are on the crystal's structure and ground state.", "Another structure of this formula, one from the Materials Project in space group Pnma, lies 12 meV per atom below the crystal."]}, "run_times": {"this_property": ["Our DFT code, r²SCAN single point with Bader charges (9 atoms, 588 k-points): 45 s on 4 vCPUs (AMD EPYC)."]}}